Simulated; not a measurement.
{"formula": "MnGe(SO4)3", "space_group": "R3c", "property": "band gap and magnetic moments under pressure", "method": {"name": "r²SCAN+U (U = 1.7 eV on Mn), from cells of slightly less and more volume with the shape and atoms relaxed, at 0 K", "program": "dft", "known_error": "In our tests of r²SCAN on nine mostly stiff crystals without moments, the gap's dE/d ln V was on average 1.0 eV from the measured one and its dE/dP 7 meV per GPa, though a soft crystal's error per GPa can be many times that, and those tests say nothing of a magnet's slopes."}, "notes": ["The remaining notes are on the crystal's structure and ground state.", "In our tests on oxides of divalent Mn or Ni, the gap in r²SCAN with a U was mostly too narrow, by up to 1.8 eV.", "r²SCAN+U can choose the wrong magnetic order, or give one to a crystal that really has none."], "values": {"gap_slope_with_pressure_meV_per_GPa": 116, "gap_slope_with_log_volume_eV": -6.26, "least_direct_gap_slope_with_log_volume_eV": -6.38, "log_moment_slope_with_log_volume": 0.0, "hydrostatic_bulk_modulus_GPa": 54.1}, "structure": {"cell": {"a": 8.067, "c": 23.255}, "sites": [["Mn", "6a", 0, 0, 0.0098], ["Ge", "6a", 0, 0, 0.2081], ["S", "18b", 0.0663, 0.3634, 0.2811], ["O", "18b", 0.0547, 0.2596, 0.9682], ["O", "18b", 0.0674, 0.2236, 0.5722], ["O", "18b", 0.1068, 0.2137, 0.2575], ["O", "18b", 0.2281, 0.1023, 0.6646]], "relaxed_in": "r²SCAN+U (U = 1.7 eV on Mn)", "starting_structure": "a guess, made by putting other elements into another crystal's structure, and relaxing or resizing it with learned potentials"}, "ground_state": {"method": "r²SCAN+U", "program": "dft", "energy_above_hull_meV_per_atom": 0, "band_gap_eV": 2.6, "magnetic_order": "antiferromagnetic"}, "notes_on_the_results": {"notes": ["With 2% less and more volume (steps of 0.02 in ln V), and the shape and atoms relaxed, in the same magnetic order, the pressure changes by +1.10 and −1.07 GPa, which is a bulk modulus of 54.1 GPa. Each 1% of volume changes a by 0.64% and c by −0.28%.", "The r²SCAN+U gap changes by +125 meV when squeezed and by −125 meV when stretched, so dE/d ln V is −6.26 eV and dE/dP is 115.8 meV per GPa.", "The least direct gap changes by +128 meV when squeezed and by −127 meV when stretched, so its dE/d ln V is −6.38 eV and its dE/dP is 118.1 meV per GPa.", "The integral of the spin density's size, which is 0.29 μB per atom, changes by 0.00% when squeezed and by 0.00% when stretched, so d ln m/d ln V is 0.00."]}, "run_times": {"this_property": ["r²SCAN+U relaxation in a fixed cell, 5 runs (34 atoms, 108 k-points, spin-polarised): from 82 s to 3.1 min (both of those: 5 steps) on 16 vCPUs, summing to 12 min.", "r²SCAN+U single point with band energies, 3 runs (34 atoms, 108 k-points, spin-polarised): from 40 s to 49 s (both of those: bands at 15 k-points) on 16 vCPUs (Intel Xeon), summing to 2.2 min.", "Together these used 3.8 vCPU-hours."]}}